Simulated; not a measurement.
{"formula": "NaCuO", "space_group": "I4/mmm", "property": "electric field gradients and quadrupole couplings", "method": {"name": "r²SCAN", "program": "dft", "known_error": "In our tests on 74 crystals, 83 quadrupole couplings of various elements lay typically 10% from the measured ones, and within 25% four times in five, though small ones can be far off."}, "notes": ["The gradients are for atoms at rest. Vzz is the tensor's principal value of largest size. A coupling is the size of eQVzz/h, for the isotope's tabulated quadrupole moment Q (Stone, IAEA, INDC(NDS)-0833, 2021).", "The remaining notes are on the crystal's structure and ground state.", "r²SCAN puts Cu's and Ag's filled d levels too high, so such a compound's gap is typically 0.8 to 1.5 eV too narrow, and can close."], "values": {"sites": {"Na": {"Vzz_1e21_V_per_m2": -1.51, "asymmetry": 0.71, "isotope": "23Na", "quadrupole_coupling_size_MHz": 3.78, "highest_NQR_line_MHz": 2.05}, "Cu": {"Vzz_1e21_V_per_m2": -8.75, "asymmetry": 0.11, "Vzz_axis": "at right angles to c (towards a neighbouring O)", "isotope": "63Cu", "quadrupole_coupling_size_MHz": 46.5, "highest_NQR_line_MHz": 23.3}, "O": {"Vzz_1e21_V_per_m2": -5.5, "asymmetry": 0.18, "isotope": "17O", "quadrupole_coupling_size_MHz": 3.41, "highest_NQR_line_MHz": 1.02}}}, "structure": {"cell": {"a": 8.748, "c": 4.665}, "sites": [["Na", "8i", 0.3268, 0, 0], ["Cu", "8h", 0.3511, 0.3511, 0], ["O", "8j", 0.2052, 0.5, 0]], "relaxed_in": "r²SCAN", "starting_structure": "a measured one from the Crystallography Open Database"}, "ground_state": {"method": "r²SCAN", "program": "dft", "energy_above_hull_meV_per_atom": 0, "magnetic_order": "none"}, "notes_on_the_results": {"notes": ["Among the atoms of Cu, Vzz lies along 2 different directions.", "By Löwdin's projections, Cu's d orbitals hold 9.63 electrons, and dxy + dx²−y² − (dxz + dyz)/2 − dz² is +0.34, with z along the axis of Vzz. These counts move charge from anions to cations, so they compare only between sites with like neighbours, and to about 0.03 electron. A positive imbalance makes Vzz more positive, but uneven p orbitals, which aren't counted, often outweigh it."]}, "run_times": {"this_property": ["r²SCAN single point with electric field gradients (12 atoms, 256 k-points): 11 s on 4 vCPUs (AMD EPYC).", "r²SCAN single point (12 atoms, 256 k-points): 15 s on 4 vCPUs (AMD EPYC).", "Together these used 1.7 vCPU-minutes."]}}